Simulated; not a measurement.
{"formula": "MgCdZn2Te4", "space_group": "I-42m", "property": "point defect", "of": {"defect": "Mg on Zn's site"}, "method": {"name": "DD-RSH-CAM supercell at one k-point, with the atoms held where r²SCAN+rVV10 left them after a search in PBEsol, and corrected for its size", "program": "VASP 6.6.1, with our DFT code for the band gap and the permittivities, and pydefect 0.10.1 for the correction"}, "notes": ["Charges from +2 to −2 were calculated, in a supercell of 48 atoms whose images lie 11.7 Å apart. There, at one mean-value k-point, away from Γ, VASP relaxed 15 defect structures with PBEsol, and then, with r²SCAN+rVV10, the best at each charge that the defect held. A relaxation stops, often at its first step in the second functional, once it is predicted to gain under 4 meV more in the first or 8 meV in the second, and that gain is counted. One that runs out of steps may have up to 50 meV left. The size correction (after Kumagai and Oba) uses a static permittivity of 9.5 to 9.6 by axis.", "An electron that might trap itself beside it wasn't sought. Only the nearest neighbours are listed, so longer bonds may be left out.", "The remaining notes are on the crystal's structure and ground state.", "The gap in r²SCAN+rVV10 is typically 20 to 30% too narrow, by our tests.", "With spin–orbit coupling a gap in r²SCAN+rVV10 is usually too narrow, so it needn't be nearer the real one than the gap without."], "structure": {"cell": {"a": 6.249, "c": 12.684}, "sites": [["Mg", "2a", 0, 0, 0], ["Cd", "2b", 0, 0, 0.5], ["Zn", "4d", 0, 0.5, 0.25], ["Te", "8i", 0.2469, 0.2469, 0.134]], "relaxed_in": "r²SCAN+rVV10", "starting_structure": "a calculated one from the Alexandria database"}, "values": {"host_band_gap_eV": 2.73, "stable_charges": [0], "transition_levels": []}, "ground_state": {"method": "r²SCAN+rVV10", "program": "our DFT code", "energy_above_hull_meV_per_atom": 17, "magnetic_order": "none"}, "notes_on_the_results": {"notes": ["VASP then ran DD-RSH-CAM on one of the defect's structures and on the perfect cell, with the atoms held. Those are the states that were stable in r²SCAN or might become so, and the hybrid hasn't tested any other charge. The valence-band top is the perfect cell's highest level, moved by r²SCAN's step from its k-point to the true top, and the gap of 2.7 eV is DD-RSH-CAM's by our DFT code. These values leave out spin–orbit coupling, which narrows the ground state's gap by 0.27 eV. DD-RSH-CAM's share of exact exchange falls from 100% at short range to 14% at long range, which is the inverse of the crystal's electronic permittivity, and is half way between at 0.4 Å.", "The defect is neutral at every Fermi level, with no level found in the gap. No positive state was found to be stable in the gap. No negative state was found to be stable in the gap.", "Counting from the valence-band top, the study from r²SCAN+rVV10's energies, in HSE06's gap of 2.2 eV, has no level in the gap.", "At a charge of 0, it has 4 Te at 2.78 Å, where Zn had 4 Te at 2.65 Å."], "on_the_method": {"known_error": "This sort of defect wasn't checked systematically, but donors' levels deeper than 0.1 eV were 0.4 eV from measured ones on average, and anion vacancies' 0.2 eV."}}, "run_times": {"this_property": ["Our DFT code, r²SCAN DFPT permittivity and Born charges with their ground state (8 atoms, 75 k-points, 6×6×6 k-mesh for the density and further k-points of its own for the field's response): 36 s on 16 vCPUs (AMD EPYC).", "Our DFT code, RPA@r²SCAN dielectric matrix at one q-point with its ground state (8 atoms, 4 k-points, 1,033 empty bands, 150 eV screening cutoff): 27 s on 16 vCPUs (AMD EPYC).", "Our DFT code, DD-RSH-CAM single point (8 atoms, 75 k-points): 55 s on 16 vCPUs (AMD EPYC).", "Our DFT code, DD-RSH-CAM's screened stand-in single point with band energies (8 atoms, 75 k-points, bands at 3 k-points): 1.8 min on 16 vCPUs (AMD EPYC).", "Our DFT code, r²SCAN single point, 2 runs (8 atoms): 4 s (36 k-points) and 11 s (147 k-points) on 4 vCPUs.", "Our DFT code, r²SCAN single point with band energies, 2 runs (8 atoms, 36 k-points): 6 s (bands at 17 k-points) and 15 s (bands at 39 k-points) on 4 vCPUs (AMD EPYC).", "Our DFT code, HSE06 single point with band energies (8 atoms, 75 k-points, bands at 3 k-points): 95 s on 16 vCPUs (AMD EPYC).", "Our DFT code, r²SCAN single point with band energies (8 atoms, 75 k-points, bands at 4 k-points): 10 s on 4 vCPUs (AMD EPYC).", "Our DFT code, r²SCAN DFPT Γ-point phonons, permittivity and Born charges with their ground state (8 atoms, 75 k-points, 6×6×6 k-mesh for the density and further k-points of its own for the field's response): 44 s on 16 vCPUs (AMD EPYC).", "pydefect, finite-size charge corrections, 14 runs: 2 to 4 s each on 4 vCPUs (AMD EPYC), summing to 31 s.", "Its runs, timed or not, include those on the perfect crystal, and the semilocal search for the defect's structures."]}}